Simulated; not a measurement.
{"formula": "Ni2HfSb", "space_group": "P6_3/mmc", "property": "plasma frequency and Fermi velocity", "method": {"name": "r²SCAN", "program": "The DFT code and BoltzTraP2 26.3.1", "known_error": "In our tests on 28 metals, its plasma frequencies missed the measured ones by 13% in the median and were mostly too high, most of all in the magnets Fe and FeSn, at 1.7 and 2.6 times the measured."}, "notes": ["BoltzTraP2 interpolated the bands from 150 irreducible k-points. The sums over the Fermi surface are at 300 K, without spin–orbit coupling. The plasma frequency is Drude's, unscreened. All electrons are taken to have one mean free path λ, which isn't calculated. Correlations that make electrons heavier are left out."], "caution": "The crystal's structure or ground state is in some doubt; see the notes after the results.", "values": {"plasma_frequency_eV": 3.39, "rms_fermi_velocity_1e5_m_per_s": 3.15, "resistivity_times_mean_free_path_1e-16_ohm_m2": 15.1, "lowest_plasma_frequency_eV": 2.09, "highest_plasma_frequency_eV": 3.88, "resistivity_times_mean_free_path_along_best_axis_1e-16_ohm_m2": 12.0, "resistivity_times_mean_free_path_along_worst_axis_1e-16_ohm_m2": 32.0}, "structure": {"cell": {"a": 4.178, "c": 8.232}, "sites": [["Ni", "4f", "1/3", "2/3", 0.5966], ["Hf", "2c", "1/3", "2/3", 0.25], ["Sb", "2a", 0, 0, 0]], "relaxed_in": "r²SCAN", "starting_structure": "a calculated one from the Materials Project"}, "ground_state": {"method": "r²SCAN", "program": "dft", "energy_above_hull_meV_per_atom": 50, "magnetic_order": "none"}, "notes_on_the_results": {"notes": ["The plasma frequency is 3.88 eV in the ab plane and 2.09 along c, with a root mean square of 3.39.", "The resistivity times λ is 12.0 × 10⁻¹⁶ Ω m² in the ab plane and 32.0 along c, with a harmonic mean of 15.1.", "The remaining notes are on the crystal's structure and ground state.", "Learned potentials relaxed some other structures of this formula and put them higher, and DFT didn't calculate them, so one may still be lower."]}, "run_times": {"this_property": ["r²SCAN single point with band energies, 2 runs (8 atoms, 500 k-points): 11 s (bands at 64 k-points) and 15 s (bands at 150 k-points) on 4 vCPUs (AMD EPYC).", "r²SCAN single point with band energies (8 atoms, 500 k-points, bands at 320 k-points): 11 s on 16 vCPUs (AMD EPYC).", "BoltzTraP2, band interpolation and Boltzmann transport, 2 runs (8 atoms, 6 bands): 3 s (64 irreducible k-points) and 4 s (150 irreducible k-points) on 4 vCPUs (AMD EPYC).", "Together these used 5.1 vCPU-minutes."]}}